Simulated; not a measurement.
{"formula": "CaBi2F8", "space_group": "C2/m", "property": "refractive index and optical absorption", "method": {"name": "r²SCAN by independent particles, moved to HSE06's gap, without excitons, local fields, phonons or spin–orbit coupling", "program": "dft", "known_error": "In our tests on 54 crystals with direct gaps over 1.2 eV, it missed the refractive index measured below the gap by 3% on average, while Abbe numbers were about a quarter too high, and absorption near the edge was often only half the measured."}, "notes": ["If p, d or f levels of Bi form a band edge, spin–orbit coupling mixes them, which can brighten a weak or forbidden transition, though not one that parity forbids, and can shrink the spread between polarisations.", "The onsets share the error of HSE06's gap. In our tests on 56 compounds of Tl, Pb or Bi, HSE06 without spin–orbit coupling missed the measured gap by 0.5 eV on average, and was usually too wide.", "Coordinates of k are in the reciprocal axes of the conventional cell.", "The remaining notes are on the crystal's structure and ground state.", "Without spin–orbit coupling, the gap in r²SCAN of a compound of Pb, Bi or Po can be far wider than the real one, as it is in PbTe and Bi₂Te₃.", "With spin–orbit coupling a gap in r²SCAN is usually too narrow, so it needn't be nearer the real one than the gap without."], "caution": "Some of these results are doubtful; see the notes after them.", "structure": {"cell": {"a": 7.057, "b": 10.289, "c": 4.31, "beta": 104.63}, "sites": [["Ca", "2a", 0, 0, 0], ["Bi", "4h", 0, 0.3182, 0.5], ["F", "4g", 0, 0.2293, 0], ["F", "4i", 0.3456, 0, 0.1734], ["F", "8j", 0.1866, 0.1332, 0.583]], "relaxed_in": "r²SCAN", "starting_structure": "a calculated one from the Alexandria database"}, "values": {"refractive_index_at_long_wavelengths": 1.74, "electronic_permittivity": 3.03, "refractive_index_at_589_nm": 1.77, "refractive_index_at_589_nm_by_polarisation": {"nearly perpendicular to the ab plane": 1.74, "at 7° from a": 1.77, "along b": 1.78}, "birefringence_at_long_wavelengths": 0.044, "birefringence_at_589_nm": 0.044, "abbe_number": 44, "onset_of_direct_absorption_at_1_per_μm_eV": 6.37, "onset_above_band_gap_eV": 0.5, "onset_of_direct_absorption_at_10_per_μm_eV": 6.44, "direct_absorption_at_589_nm_per_μm": 0, "efficiency_of_an_ideal_solar_cell_0.5_μm_thick_by_direct_absorption_percent": 0.0}, "ground_state": {"method": "r²SCAN", "program": "dft", "energy_above_hull_meV_per_atom": 73, "magnetic_order": "none"}, "notes_on_the_results": {"notes": ["Every transition is moved up by 0.90 eV, which makes the least direct gap 5.99 eV, as in HSE06. The band gap in HSE06 is 5.88 eV, and without phonons nothing is absorbed between the two.", "The transition across r²SCAN's least direct gap, at a point near k = (0.27, 0, 0.44), is forbidden or nearly so: its Kane energy 2|p|²/m is under 0.01 eV. The first transition at that point whose mean Kane energy is 1 eV or more lies 0.45 eV higher.", "Direct absorption that is under 1 per μm, but can still matter in a thick piece, begins at the least direct gap of 5.99 eV.", "Some polarisation reaches 1 per μm at 6.31 eV, and at 6.47 eV all of them do, a spread of 0.16 eV. The first polarisation lies along b and the last along a, 90° apart.", "Up to 13 eV, the mean ε₂, smoothed by 0.1 eV, has peaks of 3.8 at 7.6 eV and 4.3 at 9.4 eV.", "Spin–orbit coupling, which is left out, narrows the least direct gap by 0.75 eV, and may move the onsets by as much."]}, "run_times": {"this_property": ["HSE06 single point with band energies (11 atoms, 36 k-points, bands at 7 k-points): 12 s on 16 vCPUs (AMD EPYC).", "r²SCAN single point with independent-particle optics (11 atoms, 135 k-points, 87 bands, k·p interpolation between the k-points): 40 s on 4 vCPUs (AMD EPYC).", "r²SCAN single point with independent-particle optics (11 atoms, 135 k-points, 1 k-point for the optics, 27 empty bands): 15 s on 4 vCPUs (AMD EPYC).", "Together these used 6.9 vCPU-minutes."]}}